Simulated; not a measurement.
{"material": "amorphous Al₄₇Si₂₉P₁₅Li₉ oxide", "family": "silicate glasses and oxynitrides", "design": {"base": "Al", "second": "P", "second_percent": 15, "third": "Si", "third_percent": 29, "fourth": "Li", "fourth_percent": 9, "nitrogen": 0}, "nominal_atomic_percent": {"Al": 17.38, "Li": 3.33, "O": 63.03, "P": 5.55, "Si": 10.72}, "method": "One cell of this glass, which learned potentials quenched from the melt and DFT then relaxed. One cell's values scatter about the glass's. Springs kept the hot anions from pairing. So fast a quench leaves more disorder than a real glass has, and the composition may really crystallise or unmix. VASP then calculated the cells in r²SCAN+rVV10 at one k-point, without spin. A cell counts as relaxed if no force is over 0.15 eV/Å. A learned potential proposes how the ions follow a strain or a field, and directions in which it slides are pinned. That can leave one cell's modulus a fifth too high. The moduli are Voigt's averages, an upper bound. Neighbours are counted within 1.32 times the cation's usual distance to its three nearest anions, and their means are over the cations. The mean bond length averages each kind of bond's median. The formation energy is from the elements' crystals and molecules, whose runs had their own cutoff and k-meshes, with no correction. The electrons' responses are plain r²SCAN's. The spectrum is of independent electrons on a finer mesh, with the empty bands raised by HSE06's shift. Tauc's line is fitted where α is 30,000 to 200,000 per cm, and no gap is given where it ends well below the cells' lowest transitions. The index is at 633 nm, from ε∞ in a finite field, with that spectrum's dispersion.", "check_against_measurements": {"summary": "Against measurements on dense films and bulk glasses of oxides and oxynitrides, this method's mean error, and its root-mean-square error in a change, were: density 1% low and 5% (45 cases); Young's modulus 18% low and 21% (29 cases); index 1% high and 3% (34 cases); dielectric constant κ 3% low and 37% (76 cases); Tauc gap 13% low and 23% (31 cases, and 1 with no value). Over amorphous materials of all sorts, they were 1% high and 2% for 50 bond lengths, and 1% high and 13% for 53 coordination numbers. No formation energy or thermal conductivity was compared.", "properties": {"density": {"bar": "met", "least_change_taken_as_resolved": "12%"}, "Young's modulus": {"bar": "missed, with an error in a change of 21% (23% among films), against a bar of 11% and 64% for predicting no change", "least_change_taken_as_resolved": "26%"}, "refractive index": {"bar": "missed, with an error in a change of 4.1% among films, against a bar of 3.5% and 19% for predicting no change", "least_change_taken_as_resolved": "7%"}, "dielectric constant κ": {"bar": "missed, with an error in a change of 37% (45% among films), against a bar of 15% and 90% for predicting no change", "least_change_taken_as_resolved": "45%"}, "Tauc gap": {"bar": "missed, with an error in a change of 23%, against a bar of 9% and 39% for predicting no change", "least_change_taken_as_resolved": "26%"}, "mean bond length": {"bar": "missed, with an error in a change of 2.7% among films, against a bar of 2% and 22% for predicting no change", "least_change_taken_as_resolved": "4%"}, "mean coordination number": {"bar": "missed, with an error in a change of 13% (15% among films), against a bar of 10% and 69% for predicting no change", "least_change_taken_as_resolved": "17%"}}}, "atoms_in_the_cell": {"Al": 18, "Li": 4, "O": 64, "P": 6, "Si": 10}, "density_g_per_cm3": 2.674, "youngs_modulus_gpa": 88.04, "mean_coordination": 4.237, "mean_bond_length_angstrom": 1.741, "formation_energy_ev_per_atom": -2.961, "static_dielectric_constant": 6.622, "refractive_index": 1.562, "tauc_gap_ev": 6.598, "bulk_modulus_gpa": 59.491, "shear_modulus_gpa": 35.122, "electronic_dielectric_constant": 2.412, "hse06_gap_between_levels_at_gamma_ev": 6.289, "failures": [], "structure_from_the_learned_potential": {"cubic_cell_side_angstrom": 10.749, "positions_angstrom": {"Al": [[6.039, 9.245, 7.288], [8.615, 1.737, 10.487], [6.064, 10.328, 4.129], [3.147, 4.254, 2.733], [9.546, 2.09, 2.391], [3.419, 3.19, 10.293], [1.777, 4.382, 6.712], [10.042, 9.847, 1.505], [7.207, 10.126, 10.129], [8.203, 1.861, 4.802], [2.205, 8.651, 10.715], [10.451, 7.998, 3.776], [5.625, 1.721, 0.856], [0.898, 9.091, 6.936], [7.107, 3.914, 2.569], [5.802, 1.509, 8.698], [7.691, 4.188, 8.756], [8.654, 5.707, 3.839]], "Li": [[10.649, 5.143, 9.064], [7.14, 7.833, 4.782], [4.32, 7.552, 3.029], [3.785, 9.402, 5.345]], "O": [[6.454, 10.449, 8.581], [7.544, 2.471, 9.155], [8.718, 3.118, 1.002], [4.335, 5.337, 3.401], [1.38, 1.219, 0.518], [0.225, 7.249, 2.162], [4.279, 9.329, 7.293], [5.116, 3.541, 5.081], [10.678, 9.518, 5.53], [1.882, 7.674, 6.752], [5.442, 6.128, 5.838], [0.088, 9.71, 3.117], [6.624, 8.948, 0.517], [1.303, 0.918, 4.892], [6.436, 7.626, 7.736], [5.812, 3.046, 1.936], [0.176, 3.967, 6.133], [10.551, 5.18, 0.8], [7.061, 0.906, 0.233], [2.63, 2.848, 3.691], [0.46, 2.482, 2.5], [8.388, 5.129, 10.072], [8.79, 5.087, 5.505], [3.998, 1.163, 5.25], [2.512, 2.864, 6.381], [2.192, 7.081, 10.03], [6.471, 7.809, 2.758], [8.738, 8.674, 1.67], [9.23, 4.445, 7.852], [6.509, 1.274, 4.714], [2.115, 10.358, 7.15], [4.953, 2.366, 10.083], [3.264, 7.749, 4.649], [0.387, 9.33, 0.126], [1.699, 5.174, 8.274], [8.119, 5.315, 1.983], [8.867, 7.41, 4.138], [9.47, 0.733, 1.273], [4.088, 6.408, 8.122], [1.859, 5.348, 2.254], [8.948, 10.383, 9.774], [0.855, 7.056, 4.651], [4.022, 0.815, 8.356], [6.34, 4.962, 8.051], [9.501, 0.862, 4.172], [1.984, 2.615, 9.367], [5.901, 2.082, 7.077], [6.392, 9.44, 5.579], [8.764, 2.676, 6.207], [7.14, 10.185, 2.754], [10.273, 2.452, 9.93], [2.451, 0.534, 2.605], [4.62, 0.388, 1.233], [2.952, 3.042, 1.319], [3.557, 4.864, 10.133], [2.883, 9.625, 9.421], [10.6, 8.858, 8.288], [0.593, 0.481, 9.066], [4.479, 9.864, 3.525], [10.302, 5.108, 3.277], [6.839, 5.067, 3.927], [2.533, 5.527, 5.611], [8.306, 2.893, 3.41], [3.051, 8.953, 1.467]], "P": [[2.188, 7.007, 5.393], [0.871, 1.75, 9.917], [0.401, 5.735, 2.182], [3.333, 10.256, 8.099], [9.44, 4.059, 6.385], [7.215, 8.842, 1.951]], "Si": [[0.075, 10.722, 4.467], [3.667, 10.283, 2.167], [2.896, 5.935, 9.136], [8.954, 4.731, 0.726], [2.547, 1.961, 5.081], [5.315, 2.056, 5.635], [5.591, 6.267, 7.508], [10.455, 9.895, 9.456], [1.887, 1.937, 2.023], [5.369, 5.069, 4.629]]}}, "structure_relaxed_by_dft": {"cubic_cell_side_angstrom": 10.756, "positions_angstrom": {"Al": [[6.037, 9.246, 7.299], [8.618, 1.73, 10.498], [6.06, 10.332, 4.129], [3.154, 4.252, 2.729], [9.553, 2.084, 2.401], [3.42, 3.198, 10.302], [1.768, 4.386, 6.709], [10.057, 9.861, 1.511], [7.206, 10.138, 10.136], [8.208, 1.843, 4.8], [2.191, 8.66, 10.716], [10.466, 7.993, 3.745], [5.617, 1.721, 0.854], [0.891, 9.1, 6.947], [7.119, 3.903, 2.559], [5.8, 1.514, 8.703], [7.698, 4.179, 8.755], [8.658, 5.707, 3.834]], "Li": [[10.619, 5.196, 9.047], [7.167, 7.833, 4.819], [4.371, 7.578, 3.084], [3.778, 9.457, 5.366]], "O": [[6.449, 10.456, 8.589], [7.548, 2.466, 9.165], [8.711, 3.111, 1.009], [4.333, 5.341, 3.406], [1.368, 1.224, 0.529], [0.225, 7.239, 2.132], [4.28, 9.333, 7.32], [5.129, 3.534, 5.073], [10.681, 9.538, 5.548], [1.848, 7.666, 6.759], [5.46, 6.112, 5.842], [0.099, 9.711, 3.12], [6.648, 8.954, 0.524], [1.306, 0.923, 4.897], [6.431, 7.624, 7.741], [5.81, 3.04, 1.941], [0.172, 3.96, 6.133], [10.568, 5.155, 0.809], [7.058, 0.906, 0.241], [2.635, 2.845, 3.689], [0.456, 2.494, 2.507], [8.418, 5.12, 10.065], [8.791, 5.06, 5.487], [4.001, 1.158, 5.255], [2.524, 2.875, 6.387], [2.173, 7.103, 10.001], [6.496, 7.817, 2.769], [8.753, 8.693, 1.691], [9.222, 4.44, 7.835], [6.513, 1.262, 4.72], [2.119, 10.357, 7.163], [4.956, 2.376, 10.084], [3.327, 7.761, 4.723], [0.383, 9.345, 0.127], [1.683, 5.179, 8.268], [8.138, 5.31, 1.981], [8.892, 7.406, 4.146], [9.472, 0.734, 1.281], [4.079, 6.397, 8.109], [1.857, 5.333, 2.255], [8.947, 10.416, 9.781], [0.923, 7.113, 4.592], [4.022, 0.818, 8.357], [6.341, 4.956, 8.062], [9.514, 0.858, 4.161], [1.98, 2.617, 9.387], [5.904, 2.089, 7.084], [6.383, 9.451, 5.587], [8.776, 2.659, 6.201], [7.138, 10.197, 2.757], [10.272, 2.452, 9.948], [2.443, 0.531, 2.611], [4.602, 0.394, 1.215], [2.955, 3.042, 1.318], [3.541, 4.875, 10.137], [2.881, 9.649, 9.44], [10.598, 8.874, 8.296], [0.594, 0.491, 9.077], [4.481, 9.868, 3.513], [10.317, 5.122, 3.289], [6.846, 5.069, 3.909], [2.516, 5.537, 5.611], [8.306, 2.883, 3.413], [3.035, 8.961, 1.461]], "P": [[2.208, 7.024, 5.403], [0.865, 1.756, 9.934], [0.407, 5.727, 2.181], [3.334, 10.265, 8.116], [9.443, 4.044, 6.375], [7.229, 8.854, 1.961]], "Si": [[0.083, 10.726, 4.472], [3.658, 10.289, 2.159], [2.88, 5.941, 9.13], [8.969, 4.72, 0.719], [2.551, 1.966, 5.087], [5.324, 2.053, 5.638], [5.59, 6.259, 7.51], [10.454, 9.913, 9.464], [1.883, 1.941, 2.03], [5.38, 5.064, 4.623]]}}, "run_times": ["melt and quench on the learned potential PET-MAD-S 1.6 (with VASP's single points, to correct its pressure), 6 runs (99 to 102 atoms): 6,305 to 7,341 s each on 4 vCPUs (AMD EPYC).", "r²SCAN+rVV10 relaxation in VASP, 6 runs (99 to 102 atoms): 190 to 587 s each on 16 vCPUs (AMD EPYC, Intel Xeon).", "r²SCAN response to a field in VASP, 4 runs (99 to 102 atoms): 550 to 1,337 s each on 16 vCPUs (AMD EPYC, Intel Xeon).", "r²SCAN+rVV10 force constants in VASP, 4 runs (99 to 102 atoms): 336 to 661 s each on 16 vCPUs (AMD EPYC, Intel Xeon).", "r²SCAN+rVV10 elastic constants in VASP, 6 runs (99 to 102 atoms): 621 to 1,635 s each on 16 vCPUs (AMD EPYC).", "HSE06 levels in VASP, 4 runs (99 to 102 atoms): 88 to 103 s each on 16 vCPUs (AMD EPYC, Intel Xeon).", "r²SCAN optical spectrum in VASP, 4 runs (99 to 102 atoms): 363 to 835 s each on 16 vCPUs (AMD EPYC, Intel Xeon).", "r²SCAN response to a field in VASP (again, by damped steps, as the Born charges had missed their sum rule) (100 atoms): 1,890 s on 16 vCPUs (AMD EPYC)."]}